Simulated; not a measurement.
{"formula": "Ta5Nb5Ir2", "space_group": "C2/m", "property": "optical response and colour of a metal", "method": {"name": "r²SCAN", "program": "dft", "known_error": "In our tests on 21 metals, its reflectance near 633 nm missed the measured one by 4 percentage points in the median, but by 19 to 28 in copper, TiN and AuAl₂, and in an earlier test by 38 in VN."}, "notes": ["The spectrum is that of independent particles, without local fields or spin–orbit coupling. The free electrons' damping isn't calculated, but taken as 0.1 eV. The transitions between bands are smeared by 0.1 eV, and their lifetimes, which would smooth peaks and dips, are left out.", "A reflectance is a flat surface's at normal incidence, and the colour is that of its mirror reflection in daylight. They and ε are means over polarisations. The film is free-standing and has that mean ε, and the sunlight is AM1.5G. The sphere is far smaller than the wavelength, and a value for a range is a mean over photon energy.", "The lowest plasmon is taken as the first energy at which ε₁ rises through zero with an ε₂ under 2, or under 5 if that zero is sharp. The strongest peak of energy loss can lie far higher. Over 8 eV ε₁ often grazes zero, so the plasmon can be many eV wide, and another zero could have counted. Its energy hasn't been tested against measurement."], "values": {"unscreened_plasma_energy_of_free_electrons_eV": 4.29, "least_unscreened_plasma_energy_over_polarisations_eV": 4.13, "polarisation_of_plasmon_and_onset": "none, as they are those of the mean ε", "lowest_plasmon_eV": 22.72, "interband_onset_eV": null, "reflectance_percent": {"450 nm": 58, "550 nm": 61, "633 nm": 65, "650 nm": 65}, "permittivity_at_633_nm": {"ε1": -8.5, "ε2": 28}, "interband_ε2": {"0.5 eV": 110, "0.75 eV": 85, "1 eV": 64, "1.25 eV": 49, "1.5 eV": 39, "2 eV": 27, "3 eV": 17, "5 eV": 16}, "plasmonic_quality_−ε1/ε2_at_633_nm": 0.3, "colour_CIELAB": {"L*": 82, "a*": 1, "b*": 3, "C*": 4}, "sunlight_absorbed_by_an_opaque_piece_percent": 33, "daylight_through_a_10_nm_film_percent": 17, "width_of_hyperbolic_range_eV": 0.0, "absorption_of_a_small_sphere_in_water_um2_per_um3": {"400 to 700 nm": 12, "700 to 1350 nm": 3.2}, "mean_interband_ε2_from_800_to_2500_nm": 66}, "structure": {"cell": {"a": 13.839, "b": 4.596, "c": 7.994, "beta": 125.47}, "sites": [["Ta", "2a", 0, 0, 0], ["Ta", "4i", 0.0858, 0, 0.4202], ["Ta", "4i", 0.1662, 0, 0.8371], ["Nb", "2d", 0, 0.5, 0.5], ["Nb", "4i", 0.2499, 0, 0.2566], ["Nb", "4i", 0.4177, 0, 0.0865], ["Ir", "4i", 0.3335, 0, 0.6683]], "relaxed_in": "r²SCAN", "starting_structure": "a calculated one from the Alexandria database"}, "ground_state": {"method": "r²SCAN", "program": "dft", "energy_above_hull_meV_per_atom": 79, "magnetic_order": "none"}, "notes_on_the_results": {"notes": ["The free electrons' plasma energy is 4.29 eV (4.5 nearly perpendicular to the ab plane, 4.2 at 8° from a and 4.1 along b). The mean ε₁ first rises through zero at 4.27 eV, but with an ε₂ of 14 that is too damped to count as a plasmon. The lowest zero that is sharp, or has little loss, is the plasmon at 22.72 eV.", "The mean ε₂ of the transitions between bands is already over 1 at 0.3 eV, the lowest energy that is looked at, so no onset is given. A clear window, in which it stays under 1 just above the plasmon, is looked for only where the plasmon lies under 5 eV.", "At 633 nm, depending on the polarisation, the reflectance runs from 64 to 66%, a contrast of 2 points.", "The absorption of a small sphere of it in water has no strong, clear peak between 0.5 and 5 eV, but rises to 33 μm² per μm³ by 5 eV. The sphere's plasmon needs ε₁ near −3.5 and a small ε₂.", "From 3.67 eV to 4.60 eV, ε₁ is negative for one polarisation and positive for another. But to count as hyperbolic it has to be larger in size than ε₂ in both, and no such range is 0.05 eV wide. Within that stretch it comes nearest at 4.25 eV, where ε is −1.1 + 14i nearly perpendicular to the ab plane and 1.2 + 15i at 7° from a."]}, "run_times": {"this_property": ["r²SCAN single point with independent-particle optics (12 atoms, 288 k-points, 144-point k-mesh for the optics, 206 bands, k·p interpolation between the k-points): 51 s on 16 vCPUs (AMD EPYC)."]}}